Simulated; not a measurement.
{"formula": "RbPuTiCl6", "space_group": "C2/c", "property": "refractive index and optical absorption", "method": {"name": "r²SCAN+U+rVV10 by independent particles, moved to HSE06's gap, without excitons, local fields, phonons or spin–orbit coupling", "program": "dft", "known_error": "We have no test on magnets, and in our tests on 54 other crystals with direct gaps over 1.2 eV, it missed the refractive index measured below the gap by 3% on average."}, "notes": ["Spin–orbit coupling, which is left out, splits a partly filled f shell, and may change the gap and this spectrum markedly.", "HSE06 can hold up moments and open a false gap in a compound that is really a metal, as many with one d electron or a mixed valence are.", "The onsets share the error of HSE06's gap. We have no test on such magnets, and in our tests on four magnetic dioxides of actinides HSE06 missed the measured gap by 0.3 eV on average.", "The remaining notes are on the crystal's structure and ground state.", "A partly filled 5f shell has several states in r²SCAN, and a calculation can end in one that is up to 0.1 eV per atom above the lowest, with another gap and another ranking of the magnetic orders.", "r²SCAN puts the filled 5f levels of plutonium too high and the empty ones too low, so the real gap may be much wider than r²SCAN's, as it was by 1.5 to 2 eV in our tests of three dioxides.", "r²SCAN+U+rVV10 can choose the wrong magnetic order, or give one to a crystal that really has none.", "With a U, an order of the d orbitals can distort a crystal far more than it really does."], "caution": "Some of these results are doubtful; see the notes after them.", "values": {"refractive_index_at_long_wavelengths": 1.8, "electronic_permittivity": 3.22, "refractive_index_at_589_nm": 1.44, "refractive_index_at_589_nm_by_polarisation": {"along b": 0.98, "at 5° from a": 1.55, "nearly perpendicular to the ab plane": 1.71}, "birefringence_at_long_wavelengths": 0.25, "birefringence_at_589_nm": 0.726, "abbe_number": null, "onset_of_direct_absorption_at_1_per_μm_eV": 1.66, "onset_above_band_gap_eV": 0.0, "onset_of_direct_absorption_at_10_per_μm_eV": 1.7, "direct_absorption_at_589_nm_per_μm": 1.3, "efficiency_of_an_ideal_solar_cell_0.5_μm_thick_by_direct_absorption_percent": 15.3}, "structure": {"cell": {"a": 6.945, "b": 11.596, "c": 14.185, "beta": 90.42}, "sites": [["Rb", "4a", 0, 0, 0], ["Pu", "4e", 0, 0.3349, 0.25], ["Ti", "4e", 0, 0.6646, 0.25], ["Cl", "8f", 0.1304, 0.4893, 0.8607], ["Cl", "8f", 0.1699, 0.1836, 0.8517], ["Cl", "8f", 0.2055, 0.178, 0.3561]], "relaxed_in": "r²SCAN+U+rVV10 (U = 1.4 eV on Ti)", "starting_structure": "a calculated one from the Alexandria database"}, "ground_state": {"method": "r²SCAN+U+rVV10", "program": "dft", "energy_above_hull_meV_per_atom": 52, "magnetic_order": "ferromagnetic", "kind_of_order_is_decided_in_this_method": false}, "notes_on_the_results": {"notes": ["Every transition is moved up by 0.91 eV, which makes the least direct gap 1.66 eV, as in HSE06. That is also its band gap.", "The transition across r²SCAN+U+rVV10's least direct gap, at Γ, is weak: its Kane energy 2|p|²/m is 0.10 eV, as a mean over polarisations. That is summed over the 2 transitions within about 0.03 eV of the lowest. No transition at that point up to 3.0 eV higher has a mean Kane energy of 1 eV. But absorption is strong just above that gap, so the transition across the least direct gap doesn't describe the edge.", "Some polarisation reaches 1 per μm at 1.66 eV, and each has done so by 3.42 eV. But they don't all reach it at once until 4.11 eV.", "Up to 9 eV, the mean ε₂, smoothed by 0.1 eV, has peaks of 3.2 at 1.8 eV, 0.15 at 3.4 eV, 0.66 at 4.4 eV and 0.76 at 5.1 eV.", "Light of 589 nm lies above the direct gap, so the index there is the real part of a complex one, which we haven't tested and which can change fast with the wavelength. The mean index rises by 0.6118 from 656 to 486 nm, for an Abbe number of 0.7, which doesn't count, since the crystal absorbs at or near those wavelengths.", "Sunlight (AM1.5G) offers 23.6 mA/cm² above the band gap of 1.66 eV, of which a film 500 nm thick on a mirror, with no reflection at its front, absorbs 12.4. With only the radiative loss of a perfect absorber with that gap, a film's efficiency would be 15.3%. That is as uncertain as the absorption near the edge.", "The shift exceeds the gap that it corrects, so the strength of the absorption near the edge is uncertain. Where that absorption is strong, the index is uncertain too, even at long wavelengths. In a magnet one shift for all transitions is crude, and those within an ion's own shell, which colour many such crystals, are missing. With Pu, spin–orbit coupling could lower the edge by anything from almost nothing to about 1.2 eV, and no value from this spectrum is corrected for that. If p, d or f levels of Pu form a band edge, spin–orbit coupling mixes them, which can brighten a weak or forbidden transition, though not one that parity forbids, and can shrink the spread between polarisations. r²SCAN+U+rVV10 misplaces the f levels of Pu, so the transitions from or to them are unreliable.", "The remaining notes are on the crystal's structure and ground state.", "The crystal's relaxation began in space group P-31c with 18 atoms in the primitive cell, and didn't keep that symmetry.", "The ground state's moments on plutonium are the spins alone, without the orbital moments that spin–orbit coupling brings. The real moments on plutonium, and their order, may be quite different, or they may vanish.", "The magnetic order is undecided, since the lowest states are too close to rank with confidence."]}, "run_times": {"this_property": ["HSE06 single point with band energies, 2 runs (18 atoms, 18 k-points, bands at 4 k-points, spin-polarised): 8.3 to 12 min each on 32 vCPUs (Intel Xeon).", "PBEsol+U single point, 2 runs (18 atoms, 9 k-points, spin-polarised): 44 to 75 s each on 4 vCPUs (Intel Xeon).", "PBEsol+U search for the lowest filling of the orbitals (18 atoms, 9 k-points, spin-polarised, light settings): 9.9 min on 4 vCPUs (Intel Xeon).", "r²SCAN+U+rVV10 single point with independent-particle optics, 2 runs (18 atoms, 64 k-points, spin-polarised): 2.4 min (1 k-point for the optics, 64 empty bands) and 27 min (133 empty bands, k·p interpolation between the k-points) on 16 vCPUs (Intel Xeon).", "Together these used 19 vCPU-hours."]}}